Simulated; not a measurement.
{"formula": "Ba3Te2O9", "space_group": "P6_3/mmc", "property": "shifts of the vibrations at Γ with pressure", "method": {"name": "harmonic modes at Γ, from force constants by perturbation theory in r²SCAN, in cells with 2% less and more volume, with the shape and atoms relaxed", "program": "The DFT code, with our own scripts for the modes and their slopes", "known_error": "In our tests on 14 insulators without moments, half of 62 measured slopes, all under 10 cm⁻¹ per GPa, were met within 0.4, and nine in ten within 1.1."}, "notes": ["A Grüneisen parameter is −d ln ν/d ln V, and a slope is that times the frequency over the bulk modulus, both at zero pressure and 0 K.", "In our tests, two codes' Grüneisen parameters differed by up to 0.15 for lines above 170 cm⁻¹, and mostly by up to 0.4 for those from 90 to 150, and none under 90 was compared. For a line near 90 cm⁻¹ that pressure softens fast, they were −5.9 and −4.4.", "Polar modes are taken at their transverse frequencies.", "The values leave out spin–orbit coupling.", "The remaining notes are on the crystal's structure and ground state.", "The gap in r²SCAN is typically 20 to 30% too narrow, by our tests."], "structure": {"cell": {"a": 5.88, "c": 14.359}, "sites": [["Ba", "2c", "1/3", "2/3", 0.25], ["Ba", "4f", "1/3", "2/3", 0.5608], ["Te", "4e", 0, 0, 0.1495], ["O", "6h", 0.8572, 0.7144, 0.25], ["O", "12k", 0.1634, 0.3268, 0.0911]], "relaxed_in": "r²SCAN", "starting_structure": "a measured one from the Crystallography Open Database"}, "values": {"highest_mode_slope_cm-1_per_GPa": 5.8, "highest_mode_gruneisen_parameter": 0.56, "least_gruneisen_parameter_of_modes_from_50_cm-1": 0.06, "modes": [{"frequency_cm-1": 51, "symmetry": "E2u", "allowed_in": "neither Raman nor infrared", "gruneisen_parameter": 2.7, "slope_cm-1_per_GPa": 1.8, "kinetic_energy_and_motion": "Ba 72%"}, {"frequency_cm-1": 54, "symmetry": "E2g", "allowed_in": "Raman", "gruneisen_parameter": 2.6, "slope_cm-1_per_GPa": 1.9, "kinetic_energy_and_motion": "Ba 40%, Te 37%, O 22%; shifts Te₂O₉ groups"}, {"frequency_cm-1": 60, "symmetry": "A2g", "allowed_in": "neither Raman nor infrared", "gruneisen_parameter": 14.1, "slope_cm-1_per_GPa": 11.3, "kinetic_energy_and_motion": "O 100%; turns Te₂O₉ groups"}, {"frequency_cm-1": 72, "symmetry": "B1g", "allowed_in": "neither Raman nor infrared", "gruneisen_parameter": 1.6, "slope_cm-1_per_GPa": 1.5, "kinetic_energy_and_motion": "Ba 74%, Te 19%"}, {"frequency_cm-1": 81, "symmetry": "A1g", "allowed_in": "Raman", "gruneisen_parameter": 2.6, "slope_cm-1_per_GPa": 2.9, "kinetic_energy_and_motion": "Ba 100%"}, {"frequency_cm-1": 87, "symmetry": "E1u", "allowed_in": "infrared", "gruneisen_parameter": 4.5, "slope_cm-1_per_GPa": 5.2, "kinetic_energy_and_motion": "Ba 83%"}, {"frequency_cm-1": 91, "symmetry": "A2u", "allowed_in": "infrared", "gruneisen_parameter": 2.9, "slope_cm-1_per_GPa": 3.5, "kinetic_energy_and_motion": "Ba 54%, Te 29%, O 17%"}, {"frequency_cm-1": 92, "symmetry": "B1g", "allowed_in": "neither Raman nor infrared", "gruneisen_parameter": 2.4, "slope_cm-1_per_GPa": 2.9, "kinetic_energy_and_motion": "Ba 78%"}, {"frequency_cm-1": 99, "symmetry": "E1g", "allowed_in": "Raman", "gruneisen_parameter": 1.4, "slope_cm-1_per_GPa": 1.9, "kinetic_energy_and_motion": "Ba 90%"}, {"frequency_cm-1": 102, "symmetry": "B2u", "allowed_in": "neither Raman nor infrared", "gruneisen_parameter": 1.0, "slope_cm-1_per_GPa": 1.4, "kinetic_energy_and_motion": "Ba 96%"}, {"frequency_cm-1": 103, "symmetry": "E2g", "allowed_in": "Raman", "gruneisen_parameter": 2.8, "slope_cm-1_per_GPa": 3.8, "kinetic_energy_and_motion": "Ba 94%"}, {"frequency_cm-1": 106, "symmetry": "E2u", "allowed_in": "neither Raman nor infrared", "gruneisen_parameter": 4.2, "slope_cm-1_per_GPa": 5.9, "kinetic_energy_and_motion": "O 52%, Ba 26%, Te 22%; turns Te₂O₉ groups"}, {"frequency_cm-1": 106, "symmetry": "B1u", "allowed_in": "neither Raman nor infrared", "gruneisen_parameter": 6.3, "slope_cm-1_per_GPa": 9.0, "kinetic_energy_and_motion": "O 100%; turns Te₂O₉ groups"}, {"frequency_cm-1": 113, "symmetry": "A2u", "allowed_in": "infrared", "gruneisen_parameter": 1.6, "slope_cm-1_per_GPa": 2.4, "kinetic_energy_and_motion": "Ba 93%"}, {"frequency_cm-1": 118, "symmetry": "E1g", "allowed_in": "Raman", "gruneisen_parameter": 3.1, "slope_cm-1_per_GPa": 4.9, "kinetic_energy_and_motion": "Te 46%, O 44%; turns Te₂O₉ groups"}, {"frequency_cm-1": 119, "symmetry": "B1g", "allowed_in": "neither Raman nor infrared", "gruneisen_parameter": 1.7, "slope_cm-1_per_GPa": 2.7, "kinetic_energy_and_motion": "Te 46%, Ba 46%"}, {"frequency_cm-1": 129, "symmetry": "E1u", "allowed_in": "infrared", "gruneisen_parameter": 2.4, "slope_cm-1_per_GPa": 4.1, "kinetic_energy_and_motion": "Ba 66%, Te 19%, O 15%"}, {"frequency_cm-1": 130, "symmetry": "E2g", "allowed_in": "Raman", "gruneisen_parameter": 2.1, "slope_cm-1_per_GPa": 3.7, "kinetic_energy_and_motion": "Ba 65%, Te 21%"}, {"frequency_cm-1": 142, "symmetry": "B2g", "allowed_in": "neither Raman nor infrared", "gruneisen_parameter": 2.8, "slope_cm-1_per_GPa": 5.3, "kinetic_energy_and_motion": "O 100%; bends Te₂O₉ groups"}, {"frequency_cm-1": 170, "symmetry": "A1u", "allowed_in": "neither Raman nor infrared", "gruneisen_parameter": 2.72, "slope_cm-1_per_GPa": 6.2, "kinetic_energy_and_motion": "O 100%; bends Te₂O₉ groups"}, {"frequency_cm-1": 202, "symmetry": "E2u", "allowed_in": "neither Raman nor infrared", "gruneisen_parameter": 0.69, "slope_cm-1_per_GPa": 1.9, "kinetic_energy_and_motion": "O 50%, Te 49%; bends Te₂O₉ groups"}, {"frequency_cm-1": 216, "symmetry": "E1g", "allowed_in": "Raman", "gruneisen_parameter": 1.04, "slope_cm-1_per_GPa": 3.0, "kinetic_energy_and_motion": "O 66%, Te 34%; bends Te₂O₉ groups"}, {"frequency_cm-1": 227, "symmetry": "E2g", "allowed_in": "Raman", "gruneisen_parameter": 1.02, "slope_cm-1_per_GPa": 3.1, "kinetic_energy_and_motion": "O 100%; bends Te₂O₉ groups"}, {"frequency_cm-1": 235, "symmetry": "E1u", "allowed_in": "infrared", "gruneisen_parameter": 1.05, "slope_cm-1_per_GPa": 3.3, "kinetic_energy_and_motion": "O 98%; bends Te₂O₉ groups"}, {"frequency_cm-1": 261, "symmetry": "A2g", "allowed_in": "neither Raman nor infrared", "gruneisen_parameter": 1.45, "slope_cm-1_per_GPa": 5.0, "kinetic_energy_and_motion": "O 100%; bends Te₂O₉ groups"}, {"frequency_cm-1": 264, "symmetry": "B1u", "allowed_in": "neither Raman nor infrared", "gruneisen_parameter": 1.47, "slope_cm-1_per_GPa": 5.2, "kinetic_energy_and_motion": "O 100%; bends Te₂O₉ groups"}, {"frequency_cm-1": 273, "symmetry": "B2u", "allowed_in": "neither Raman nor infrared", "gruneisen_parameter": 0.44, "slope_cm-1_per_GPa": 1.6, "kinetic_energy_and_motion": "Te 76%, O 22%; bends Te₂O₉ groups"}, {"frequency_cm-1": 277, "symmetry": "A1g", "allowed_in": "Raman", "gruneisen_parameter": 0.59, "slope_cm-1_per_GPa": 2.2, "kinetic_energy_and_motion": "Te 77%, O 23%; bends Te₂O₉ groups"}, {"frequency_cm-1": 296, "symmetry": "E1g", "allowed_in": "Raman", "gruneisen_parameter": 0.53, "slope_cm-1_per_GPa": 2.1, "kinetic_energy_and_motion": "O 100%; bends Te₂O₉ groups"}, {"frequency_cm-1": 303, "symmetry": "E2g", "allowed_in": "Raman", "gruneisen_parameter": 0.53, "slope_cm-1_per_GPa": 2.1, "kinetic_energy_and_motion": "O 95%; bends Te₂O₉ groups"}, {"frequency_cm-1": 310, "symmetry": "A2u", "allowed_in": "infrared", "gruneisen_parameter": 0.09, "slope_cm-1_per_GPa": 0.4, "kinetic_energy_and_motion": "O 77%, Te 21%; bends Te₂O₉ groups"}, {"frequency_cm-1": 331, "symmetry": "E1u", "allowed_in": "infrared", "gruneisen_parameter": 0.68, "slope_cm-1_per_GPa": 3.0, "kinetic_energy_and_motion": "O 96%; bends Te₂O₉ groups"}, {"frequency_cm-1": 339, "symmetry": "E2u", "allowed_in": "neither Raman nor infrared", "gruneisen_parameter": 0.87, "slope_cm-1_per_GPa": 3.9, "kinetic_energy_and_motion": "O 100%; bends Te₂O₉ groups"}, {"frequency_cm-1": 410, "symmetry": "B2u", "allowed_in": "neither Raman nor infrared", "gruneisen_parameter": 0.31, "slope_cm-1_per_GPa": 1.7, "kinetic_energy_and_motion": "O 83%, Te 15%; bends Te₂O₉ groups"}, {"frequency_cm-1": 424, "symmetry": "B1g", "allowed_in": "neither Raman nor infrared", "gruneisen_parameter": 0.6, "slope_cm-1_per_GPa": 3.4, "kinetic_energy_and_motion": "O 96%; bends Te₂O₉ groups"}, {"frequency_cm-1": 430, "symmetry": "E2g", "allowed_in": "Raman", "gruneisen_parameter": 0.31, "slope_cm-1_per_GPa": 1.8, "kinetic_energy_and_motion": "O 82%, Te 18%; bends Te₂O₉ groups"}, {"frequency_cm-1": 430, "symmetry": "E1u", "allowed_in": "infrared", "gruneisen_parameter": 0.32, "slope_cm-1_per_GPa": 1.8, "kinetic_energy_and_motion": "O 82%, Te 18%; bends Te₂O₉ groups"}, {"frequency_cm-1": 438, "symmetry": "A1g", "allowed_in": "Raman", "gruneisen_parameter": 0.5, "slope_cm-1_per_GPa": 2.9, "kinetic_energy_and_motion": "O 86%; bends Te₂O₉ groups"}, {"frequency_cm-1": 444, "symmetry": "E2u", "allowed_in": "neither Raman nor infrared", "gruneisen_parameter": 0.48, "slope_cm-1_per_GPa": 2.8, "kinetic_energy_and_motion": "O 97%; stretches Te–O antisymmetrically"}, {"frequency_cm-1": 444, "symmetry": "E1g", "allowed_in": "Raman", "gruneisen_parameter": 0.5, "slope_cm-1_per_GPa": 3.0, "kinetic_energy_and_motion": "O 97%; stretches Te–O antisymmetrically"}, {"frequency_cm-1": 515, "symmetry": "A2u", "allowed_in": "infrared", "gruneisen_parameter": 0.39, "slope_cm-1_per_GPa": 2.7, "kinetic_energy_and_motion": "O 90%; stretches Te–O"}, {"frequency_cm-1": 519, "symmetry": "E2g", "allowed_in": "Raman", "gruneisen_parameter": 0.06, "slope_cm-1_per_GPa": 0.4, "kinetic_energy_and_motion": "O 96%; stretches Te–O"}, {"frequency_cm-1": 519, "symmetry": "E1u", "allowed_in": "infrared", "gruneisen_parameter": 0.07, "slope_cm-1_per_GPa": 0.5, "kinetic_energy_and_motion": "O 96%; stretches Te–O"}, {"frequency_cm-1": 588, "symmetry": "B1g", "allowed_in": "neither Raman nor infrared", "gruneisen_parameter": 0.39, "slope_cm-1_per_GPa": 3.1, "kinetic_energy_and_motion": "O 87%; stretches Te–O"}, {"frequency_cm-1": 632, "symmetry": "A1g", "allowed_in": "Raman", "gruneisen_parameter": 0.07, "slope_cm-1_per_GPa": 0.6, "kinetic_energy_and_motion": "O 99%; stretches Te–O symmetrically"}, {"frequency_cm-1": 632, "symmetry": "B2u", "allowed_in": "neither Raman nor infrared", "gruneisen_parameter": 0.07, "slope_cm-1_per_GPa": 0.6, "kinetic_energy_and_motion": "O 99%; stretches Te–O symmetrically"}, {"frequency_cm-1": 694, "symmetry": "E2g", "allowed_in": "Raman", "gruneisen_parameter": 0.7, "slope_cm-1_per_GPa": 6.4, "kinetic_energy_and_motion": "O 88%; stretches Te–O antisymmetrically"}, {"frequency_cm-1": 695, "symmetry": "E1g", "allowed_in": "Raman", "gruneisen_parameter": 0.69, "slope_cm-1_per_GPa": 6.4, "kinetic_energy_and_motion": "O 89%; stretches Te–O antisymmetrically"}, {"frequency_cm-1": 700, "symmetry": "E1u", "allowed_in": "infrared", "gruneisen_parameter": 0.69, "slope_cm-1_per_GPa": 6.4, "kinetic_energy_and_motion": "O 88%; stretches Te–O antisymmetrically"}, {"frequency_cm-1": 701, "symmetry": "E2u", "allowed_in": "neither Raman nor infrared", "gruneisen_parameter": 0.69, "slope_cm-1_per_GPa": 6.4, "kinetic_energy_and_motion": "O 88%; stretches Te–O antisymmetrically"}, {"frequency_cm-1": 725, "symmetry": "A2u", "allowed_in": "infrared", "gruneisen_parameter": 0.62, "slope_cm-1_per_GPa": 6.0, "kinetic_energy_and_motion": "O 98%; stretches Te–O symmetrically"}, {"frequency_cm-1": 749, "symmetry": "B1g", "allowed_in": "neither Raman nor infrared", "gruneisen_parameter": 0.56, "slope_cm-1_per_GPa": 5.6, "kinetic_energy_and_motion": "O 94%; stretches Te–O symmetrically"}, {"frequency_cm-1": 757, "symmetry": "A1g", "allowed_in": "Raman", "gruneisen_parameter": 0.55, "slope_cm-1_per_GPa": 5.5, "kinetic_energy_and_motion": "O 92%; stretches Te–O symmetrically"}, {"frequency_cm-1": 765, "symmetry": "B2u", "allowed_in": "neither Raman nor infrared", "gruneisen_parameter": 0.56, "slope_cm-1_per_GPa": 5.8, "kinetic_energy_and_motion": "O 92%; stretches Te–O symmetrically"}], "bulk_modulus_GPa": 75, "percent_change_of_axes_for_1_percent_of_volume": {"a": 0.29, "c": 0.42}}, "ground_state": {"method": "r²SCAN", "program": "dft", "energy_above_hull_meV_per_atom": 0, "magnetic_order": "none"}, "notes_on_the_results": {"notes": ["A separate calculation of its harmonic spectrum, by frozen waves, found no imaginary mode at its own wavevectors."]}, "run_times": {"this_property": ["r²SCAN relaxation in a fixed cell, 5 runs (28 atoms, 147 k-points): from 9 s (1 step) to 22 s (5 steps) on 16 vCPUs (AMD EPYC), summing to 81 s.", "r²SCAN DFPT Γ-point phonons with their ground state, 3 runs (28 atoms, 32 k-points): 55 to 64 s each on 16 vCPUs (AMD EPYC), summing to 3.0 min.", "Together these used 69 vCPU-minutes."]}}